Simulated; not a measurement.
{"series": "on α-cristobalite SiO₂(101) with 4.9 single silanols per nm²: first ZrL₄ binds at O–H and loses L as HL; and in this step O₃ enters a C–H bond of the grafted group's L", "what_changes": "the ligand L", "about": "These values are gathered from the members' own records, and the series may have further members that aren't given here. A pair of members is compared in the methods that have both. The methods disagree on it if two put it in opposite orders, each by more than any stated margin, and it's otherwise too close to tell if one is within that margin. Signs are counted likewise. A percentage is null where the mean size is within the margin. Agreement between methods doesn't show that they're right.", "quantities": [{"quantity": "the barrier from the lowest earlier minimum on the surface to the saddle, in eV", "methods_and_checks": [{"for": ["NEtMe"], "about": "Plane-wave PAW DFT on slabs in the DFT code, with no zero-point terms. A learned potential proposed the structures, r²SCAN+rVV10 converged them, and any other method is a single point on those. This sort of step hasn't been checked against measurements. Where 17 of our saddles' energies from the gas were set against experiments, mostly for small molecules on silicon and metals, r²SCAN+rVV10 was off by 0.38 eV on average (70% of their mean size), and too low in 16. On the same structures the error was 0.30 eV (55%) in rev-vdW-DF2, 0.28 eV (51%) in RPBE. RPBE has no dispersion term, so can put a state that dispersion binds, as it does a large adsorbed molecule, far too high. The methods' agreement is therefore also counted without it."}, {"for": ["NMe₂"], "about": "Plane-wave PAW DFT on slabs in the DFT code, with no zero-point terms. A learned potential proposed the structures, r²SCAN+rVV10 converged them, and any other method is a single point on those. This sort of step hasn't been checked against measurements. Where 17 of our saddles' energies from the gas were set against experiments, mostly for small molecules on silicon and metals, r²SCAN+rVV10 was off by 0.38 eV on average (70% of their mean size), and too low in 16. On the same structures the error was 0.30 eV (55%) in rev-vdW-DF2, 0.28 eV (51%) in RPBE. RPBE has no dispersion term, so can put a state that dispersion binds, as it does a large adsorbed molecule, far too high. The methods' agreement is therefore also counted without it. A value “on a cluster” is a hybrid's on the slab, corrected to the named method on a cluster that is cut from it, and so isn't independent of that hybrid's."}], "members": [{"member": "NEtMe", "note": "Its own record lists a doubt. The program warned of one of its states in rev-vdW-DF2 and RPBE.", "r²SCAN+rVV10": 0.61, "HSE06-D3(BJ)": 0.46, "rev-vdW-DF2": 0.3, "RPBE": 0.22}, {"member": "NMe₂", "note": "Its own record lists a doubt. It counts from a metastable form of the surface, which other members may not. The program warned of one of its states in rev-vdW-DF2 and RPBE.", "r²SCAN+rVV10": 1.24, "HSE06-D3(BJ)": 1.11, "rev-vdW-DF2": 0.94, "RPBE": 0.74}], "agreement": {"margin": 0.03, "all methods but RPBE": {"on_each_member's_sign": {"agree": 2, "disagree": 0}, "on_each_pair's_order": {"agree": 1, "disagree": 0}}, "all methods": {"on_each_member's_sign": {"agree": 2, "disagree": 0}, "on_each_pair's_order": {"agree": 1, "disagree": 0}}, "HSE06-D3(BJ) against r²SCAN+rVV10": {"on_each_member's_sign": {"agree": 2, "disagree": 0}, "on_each_pair's_order": {"agree": 1, "disagree": 0}, "mean_difference": -0.14, "mean_absolute_difference_as_percent_of_the_mean_size": 15.1, "mean_absolute_difference_in_changes_between_members_as_percent_of_their_mean_size": 3.2}, "rev-vdW-DF2 against r²SCAN+rVV10": {"on_each_member's_sign": {"agree": 2, "disagree": 0}, "on_each_pair's_order": {"agree": 1, "disagree": 0}, "mean_difference": -0.305, "mean_absolute_difference_as_percent_of_the_mean_size": 33.0, "mean_absolute_difference_in_changes_between_members_as_percent_of_their_mean_size": 1.6}, "RPBE against r²SCAN+rVV10": {"on_each_member's_sign": {"agree": 2, "disagree": 0}, "on_each_pair's_order": {"agree": 1, "disagree": 0}, "mean_difference": -0.445, "mean_absolute_difference_as_percent_of_the_mean_size": 48.1, "mean_absolute_difference_in_changes_between_members_as_percent_of_their_mean_size": 17.5}}}, {"quantity": "the largest rise on the whole way from the reactants to the products, any desorption included, in eV", "methods_and_checks": [{"for": ["NEtMe"], "about": "Plane-wave PAW DFT on slabs in the DFT code, with no zero-point terms. A learned potential proposed the structures, r²SCAN+rVV10 converged them, and any other method is a single point on those. This sort of step hasn't been checked against measurements. Where 17 of our saddles' energies from the gas were set against experiments, mostly for small molecules on silicon and metals, r²SCAN+rVV10 was off by 0.38 eV on average (70% of their mean size), and too low in 16. On the same structures the error was 0.30 eV (55%) in rev-vdW-DF2, 0.28 eV (51%) in RPBE. RPBE has no dispersion term, so can put a state that dispersion binds, as it does a large adsorbed molecule, far too high. The methods' agreement is therefore also counted without it."}, {"for": ["NMe₂"], "about": "Plane-wave PAW DFT on slabs in the DFT code, with no zero-point terms. A learned potential proposed the structures, r²SCAN+rVV10 converged them, and any other method is a single point on those. This sort of step hasn't been checked against measurements. Where 17 of our saddles' energies from the gas were set against experiments, mostly for small molecules on silicon and metals, r²SCAN+rVV10 was off by 0.38 eV on average (70% of their mean size), and too low in 16. On the same structures the error was 0.30 eV (55%) in rev-vdW-DF2, 0.28 eV (51%) in RPBE. RPBE has no dispersion term, so can put a state that dispersion binds, as it does a large adsorbed molecule, far too high. The methods' agreement is therefore also counted without it. A value “on a cluster” is a hybrid's on the slab, corrected to the named method on a cluster that is cut from it, and so isn't independent of that hybrid's."}], "members": [{"member": "NEtMe", "note": "Its own record lists a doubt. The program warned of one of its states in rev-vdW-DF2 and RPBE.", "r²SCAN+rVV10": 0.61, "HSE06-D3(BJ)": 0.46, "rev-vdW-DF2": 0.3, "RPBE": 0.22}, {"member": "NMe₂", "note": "Its own record lists a doubt. It counts from a metastable form of the surface, which other members may not. The program warned of one of its states in rev-vdW-DF2 and RPBE.", "r²SCAN+rVV10": 1.24, "HSE06-D3(BJ)": 1.11, "rev-vdW-DF2": 0.94, "RPBE": 0.74}], "agreement": {"margin": 0.03, "all methods but RPBE": {"on_each_member's_sign": {"agree": 2, "disagree": 0}, "on_each_pair's_order": {"agree": 1, "disagree": 0}}, "all methods": {"on_each_member's_sign": {"agree": 2, "disagree": 0}, "on_each_pair's_order": {"agree": 1, "disagree": 0}}, "HSE06-D3(BJ) against r²SCAN+rVV10": {"on_each_member's_sign": {"agree": 2, "disagree": 0}, "on_each_pair's_order": {"agree": 1, "disagree": 0}, "mean_difference": -0.14, "mean_absolute_difference_as_percent_of_the_mean_size": 15.1, "mean_absolute_difference_in_changes_between_members_as_percent_of_their_mean_size": 3.2}, "rev-vdW-DF2 against r²SCAN+rVV10": {"on_each_member's_sign": {"agree": 2, "disagree": 0}, "on_each_pair's_order": {"agree": 1, "disagree": 0}, "mean_difference": -0.305, "mean_absolute_difference_as_percent_of_the_mean_size": 33.0, "mean_absolute_difference_in_changes_between_members_as_percent_of_their_mean_size": 1.6}, "RPBE against r²SCAN+rVV10": {"on_each_member's_sign": {"agree": 2, "disagree": 0}, "on_each_pair's_order": {"agree": 1, "disagree": 0}, "mean_difference": -0.445, "mean_absolute_difference_as_percent_of_the_mean_size": 48.1, "mean_absolute_difference_in_changes_between_members_as_percent_of_their_mean_size": 17.5}}}, {"quantity": "the saddle's energy from the gas, in eV"}, {"quantity": "the adsorption energy, in eV", "methods_and_checks": [{"for": ["NEtMe"], "about": "Plane-wave PAW DFT on slabs in the DFT code, with no zero-point terms. A learned potential proposed the structures, r²SCAN+rVV10 converged them, and any other method is a single point on those. This sort of step hasn't been checked against measurements. Where 17 of our saddles' energies from the gas were set against experiments, mostly for small molecules on silicon and metals, r²SCAN+rVV10 was off by 0.38 eV on average (70% of their mean size), and too low in 16. On the same structures the error was 0.30 eV (55%) in rev-vdW-DF2, 0.28 eV (51%) in RPBE. RPBE has no dispersion term, so can put a state that dispersion binds, as it does a large adsorbed molecule, far too high. The methods' agreement is therefore also counted without it."}, {"for": ["NMe₂"], "about": "Plane-wave PAW DFT on slabs in the DFT code, with no zero-point terms. A learned potential proposed the structures, r²SCAN+rVV10 converged them, and any other method is a single point on those. This sort of step hasn't been checked against measurements. Where 17 of our saddles' energies from the gas were set against experiments, mostly for small molecules on silicon and metals, r²SCAN+rVV10 was off by 0.38 eV on average (70% of their mean size), and too low in 16. On the same structures the error was 0.30 eV (55%) in rev-vdW-DF2, 0.28 eV (51%) in RPBE. RPBE has no dispersion term, so can put a state that dispersion binds, as it does a large adsorbed molecule, far too high. The methods' agreement is therefore also counted without it. A value “on a cluster” is a hybrid's on the slab, corrected to the named method on a cluster that is cut from it, and so isn't independent of that hybrid's."}], "members": [{"member": "NEtMe", "note": "Its own record lists a doubt. In its adsorbed state the surface is already a radical, so the gas has begun to react. The program warned of one of its states in rev-vdW-DF2 and RPBE.", "r²SCAN+rVV10": -1.84, "HSE06-D3(BJ)": -1.35, "rev-vdW-DF2": -1.44, "RPBE": -0.67}, {"member": "NMe₂", "note": "Its own record lists a doubt. It counts from a metastable form of the surface, which other members may not. In its adsorbed state the surface is already a radical, so the gas has begun to react. The program warned of one of its states in rev-vdW-DF2 and RPBE.", "r²SCAN+rVV10": -2.08, "HSE06-D3(BJ)": -1.65, "rev-vdW-DF2": -1.64, "RPBE": -0.88}], "agreement": {"margin": 0.03, "all methods but RPBE": {"on_each_member's_sign": {"agree": 2, "disagree": 0}, "on_each_pair's_order": {"agree": 1, "disagree": 0}}, "all methods": {"on_each_member's_sign": {"agree": 2, "disagree": 0}, "on_each_pair's_order": {"agree": 1, "disagree": 0}}, "HSE06-D3(BJ) against r²SCAN+rVV10": {"on_each_member's_sign": {"agree": 2, "disagree": 0}, "on_each_pair's_order": {"agree": 1, "disagree": 0}, "mean_difference": 0.46, "mean_absolute_difference_as_percent_of_the_mean_size": 23.5, "mean_absolute_difference_in_changes_between_members_as_percent_of_their_mean_size": 25.0}, "rev-vdW-DF2 against r²SCAN+rVV10": {"on_each_member's_sign": {"agree": 2, "disagree": 0}, "on_each_pair's_order": {"agree": 1, "disagree": 0}, "mean_difference": 0.42, "mean_absolute_difference_as_percent_of_the_mean_size": 21.4, "mean_absolute_difference_in_changes_between_members_as_percent_of_their_mean_size": 16.7}, "RPBE against r²SCAN+rVV10": {"on_each_member's_sign": {"agree": 2, "disagree": 0}, "on_each_pair's_order": {"agree": 1, "disagree": 0}, "mean_difference": 1.19, "mean_absolute_difference_as_percent_of_the_mean_size": 60.5, "mean_absolute_difference_in_changes_between_members_as_percent_of_their_mean_size": 12.5}}}, {"quantity": "the reaction energy, in eV", "methods_and_checks": [{"for": ["NEtMe"], "about": "Plane-wave PAW DFT on slabs in the DFT code, with no zero-point terms. A learned potential proposed the structures, r²SCAN+rVV10 converged them, and any other method is a single point on those. This sort of step hasn't been checked against measurements. Where 17 of our saddles' energies from the gas were set against experiments, mostly for small molecules on silicon and metals, r²SCAN+rVV10 was off by 0.38 eV on average (70% of their mean size), and too low in 16. On the same structures the error was 0.30 eV (55%) in rev-vdW-DF2, 0.28 eV (51%) in RPBE. RPBE has no dispersion term, so can put a state that dispersion binds, as it does a large adsorbed molecule, far too high. The methods' agreement is therefore also counted without it."}, {"for": ["NMe₂"], "about": "Plane-wave PAW DFT on slabs in the DFT code, with no zero-point terms. A learned potential proposed the structures, r²SCAN+rVV10 converged them, and any other method is a single point on those. This sort of step hasn't been checked against measurements. Where 17 of our saddles' energies from the gas were set against experiments, mostly for small molecules on silicon and metals, r²SCAN+rVV10 was off by 0.38 eV on average (70% of their mean size), and too low in 16. On the same structures the error was 0.30 eV (55%) in rev-vdW-DF2, 0.28 eV (51%) in RPBE. RPBE has no dispersion term, so can put a state that dispersion binds, as it does a large adsorbed molecule, far too high. The methods' agreement is therefore also counted without it. A value “on a cluster” is a hybrid's on the slab, corrected to the named method on a cluster that is cut from it, and so isn't independent of that hybrid's."}], "members": [{"member": "NEtMe", "note": "Its own record lists a doubt.", "r²SCAN+rVV10": -2.41, "HSE06-D3(BJ)": -2.33, "rev-vdW-DF2": -2.14, "RPBE": -1.55}, {"member": "NMe₂", "note": "Its own record lists a doubt. It counts from a metastable form of the surface, which other members may not.", "r²SCAN+rVV10": -2.82, "HSE06-D3(BJ)": -2.79, "rev-vdW-DF2": -2.53, "RPBE": -1.81}], "agreement": {"margin": 0.03, "all methods but RPBE": {"on_each_member's_sign": {"agree": 2, "disagree": 0}, "on_each_pair's_order": {"agree": 1, "disagree": 0}}, "all methods": {"on_each_member's_sign": {"agree": 2, "disagree": 0}, "on_each_pair's_order": {"agree": 1, "disagree": 0}}, "HSE06-D3(BJ) against r²SCAN+rVV10": {"on_each_member's_sign": {"agree": 2, "disagree": 0}, "on_each_pair's_order": {"agree": 1, "disagree": 0}, "mean_difference": 0.055, "mean_absolute_difference_as_percent_of_the_mean_size": 2.1, "mean_absolute_difference_in_changes_between_members_as_percent_of_their_mean_size": 12.2}, "rev-vdW-DF2 against r²SCAN+rVV10": {"on_each_member's_sign": {"agree": 2, "disagree": 0}, "on_each_pair's_order": {"agree": 1, "disagree": 0}, "mean_difference": 0.28, "mean_absolute_difference_as_percent_of_the_mean_size": 10.7, "mean_absolute_difference_in_changes_between_members_as_percent_of_their_mean_size": 4.9}, "RPBE against r²SCAN+rVV10": {"on_each_member's_sign": {"agree": 2, "disagree": 0}, "on_each_pair's_order": {"agree": 1, "disagree": 0}, "mean_difference": 0.935, "mean_absolute_difference_as_percent_of_the_mean_size": 35.8, "mean_absolute_difference_in_changes_between_members_as_percent_of_their_mean_size": 36.6}}}]}